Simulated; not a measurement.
{"formula": "BaSbO3", "space_group": "C2/m", "property": "elastic stiffness", "method": {"name": "r²SCAN, from the stresses under small strains with the atoms relaxed, at 0 K", "program": "dft", "known_error": "In our tests of r²SCAN on semiconductors and insulators without moments, the bulk modulus was typically 6% from the measured one (167 crystals), and the shear modulus 4%, mostly too high (57)."}, "notes": ["The values leave out spin–orbit coupling."], "caution": "Some of these results are doubtful; see the notes after them.", "structure": {"cell": {"a": 10.383, "b": 5.991, "c": 6.014, "beta": 125.34}, "sites": [["Ba", "4i", 0.2497, 0, 0.749], ["Sb", "2a", 0, 0, 0], ["Sb", "2d", 0, 0.5, 0.5], ["O", "4i", 0.264, 0, 0.2296], ["O", "8j", 0.0176, 0.2631, 0.2822]], "relaxed_in": "r²SCAN", "starting_structure": "a calculated one from the Open Quantum Materials Database"}, "values": {"bulk_modulus_GPa": null, "shear_modulus_GPa": null, "young_modulus_GPa": null, "poisson_ratio": null, "elastically_stable": null, "elastic_constants_GPa": null, "density_g_per_cm3": 6.68}, "ground_state": {"method": "r²SCAN", "program": "dft", "energy_above_hull_meV_per_atom": 69, "magnetic_order": "none"}, "notes_on_the_results": {"notes": ["A strain of about 1% moves atoms by up to 0.25 Å, too far for the stresses to be taken as linear in it, so there are no reliable elastic constants. The crystal is very soft along that motion, or unstable. Atoms of the site O2, counting that element's sites in the structure's order, move furthest, one of them roughly along [112], under the strain ε₅ = +1.5%, ε₆ = −1.5% (x along a and y in the plane of a and b).", "A linear fit to the stresses all the same gives, in GPa, C₁₁ = 226, C₁₂ = 90.2, C₁₃ = 96.5, C₂₂ = 211, C₂₃ = 101, C₃₃ = 220, C₄₄ = 48.1, C₅₅ = 49.9, C₆₆ = 53.7, C₁₅ = 1.8, C₂₅ = −4.4, C₃₅ = 0.4, C₄₆ = −3.0 (atoms relaxed under strains of about 1%, x along a and y in the plane of a and b). Hill's mean of those gives a bulk modulus of 137 GPa and a shear modulus of 54.5 GPa. These numbers may be far off, and don't count as results.", "The remaining notes are on the crystal's structure and ground state.", "At its size, the gap in r²SCAN is typically 20 to 40% too narrow, by our tests, and can be under half the real one."]}, "run_times": {"this_property": ["r²SCAN relaxation in a fixed cell for the elastic constants, 8 runs (10 atoms, 5×5×5 k-mesh): from 11 s (4 steps) to 35 s (9 steps) on 16 vCPUs (Intel Xeon), summing to 2.7 min."]}}